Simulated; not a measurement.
{"formula": "CsTmZnTe3", "space_group": "Cmcm", "property": "electric field gradients and quadrupole couplings", "method": {"name": "r²SCAN+rVV10", "program": "our DFT code", "known_error": "In our tests on 74 crystals, 83 quadrupole couplings of various elements lay typically 10% from the measured ones, and within 25% four times in five, though small ones can be far off."}, "notes": ["The gradients are for atoms at rest. Vzz is the tensor's principal value of largest size. A coupling is the size of eQVzz/h, for the isotope's tabulated quadrupole moment Q (Stone, IAEA, INDC(NDS)-0833, 2021). A site's number counts its element's sites in the structure's order.", "Spin–orbit coupling is left out, which can move the gradients at and beside Te. In our tests it moved some heavy elements' by next to nothing, and Bi's in Bi₂Se₃ by over half.", "Any hyperfine field from the 4f moments of Tm is left out.", "The remaining notes are on the crystal's structure and ground state.", "Tm is calculated as trivalent, with its 4f electrons held in the core, so their moment and levels are left out. Its PAW file is pslibrary's, regenerated with an added f projector that was set by agreement with VASP.", "Tm's empty 4f level may really lie below the conduction band, and narrow the gap.", "The gap in r²SCAN+rVV10 is typically 20 to 30% too narrow, by our tests.", "With spin–orbit coupling a gap in r²SCAN+rVV10 is usually too narrow, so it needn't be nearer the real one than the gap without.", "The ground state's values with spin–orbit coupling are our DFT code's without it, plus the changes that VASP finds in r²SCAN, since our DFT code can't add it with our PAW files that hold 4f electrons in the core."], "caution": "The crystal's structure or ground state is in some doubt; see the notes after the results.", "values": {"sites": {"Cs": {"Vzz_1e21_V_per_m2": 4.05, "asymmetry": 0.34, "isotope": "133Cs", "quadrupole_coupling_size_MHz": 0.336, "highest_NQR_line_MHz": 0.071}, "Tm": {"Vzz_1e21_V_per_m2": null}, "Zn": {"Vzz_1e21_V_per_m2": -2.6, "asymmetry": 0.58, "Vzz_axis": "along c", "isotope": "67Zn", "quadrupole_coupling_size_MHz": 7.68, "highest_NQR_line_MHz": 2.18}, "Te1": {"Vzz_1e21_V_per_m2": 15.0, "asymmetry": 0.56}, "Te2": {"Vzz_1e21_V_per_m2": 22.1, "asymmetry": 0.04}}}, "structure": {"cell": {"a": 4.346, "b": 16.742, "c": 11.509}, "sites": [["Cs", "4c", 0, 0.2549, 0.25], ["Tm", "4a", 0, 0, 0], ["Zn", "4c", 0, 0.5401, 0.25], ["Te", "4c", 0, 0.9419, 0.25], ["Te", "8f", 0, 0.3784, 0.5547]], "relaxed_in": "r²SCAN+rVV10", "starting_structure": "a measured one from the Crystallography Open Database"}, "ground_state": {"method": "r²SCAN+rVV10", "program": "our DFT code", "energy_above_hull_meV_per_atom": 0, "magnetic_order_without_4f_moments": "none"}, "notes_on_the_results": {"notes": ["In 10²¹ V/m², Vzz comes out as +6.71 (asymmetry 0.25) at Tm. That isn't given as a value, since the 4f electrons are frozen as a round shell, which leaves out their own gradient.", "The remaining notes are on the crystal's structure and ground state.", "The ground state's band edges weren't searched for again with spin–orbit coupling, so its gap with that may be too wide."]}, "run_times": {"this_property": ["Our DFT code, r²SCAN+rVV10 single point with electric field gradients (12 atoms, 120 k-points): 31 s on 4 vCPUs (AMD EPYC)."]}}